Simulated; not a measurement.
{"formula": "AgNiTiS3", "space_group": "P2_1/m", "property": "magnetic ground state among collinear orders", "method": {"name": "r²SCAN", "program": "dft", "known_error": "On metals of V to Ni other than oxides and halides in our tests, it told rightly whether a magnet has a net moment or is an antiferromagnet in 82 of 96, made strong magnets' net moments 14% too large on average, and gave moments to 13 of 22 that have no magnetic order. Its competing phases and elements may have used any of our builds. Put on one zero, their energies agreed within 0.13 meV per atom in nine of ten, but about one magnetic run in fifty ended in another state."}, "notes": ["The moments are spins alone, and a site's is that within a sphere whose radius is about 0.4 of its atom's shortest bond.", "A label such as S1 counts that element's sites, in the structure's order.", "Moments that are too large can reverse the polarisation's sign, as they do in iron.", "In our tests r²SCAN made most magnetic metals' net moments too large, a few by over half. A weak moment can be several times too large, and even a large one may not be real.", "Without a U, r²SCAN can turn an insulating sulfide or selenide with moments into a metal, as r²SCAN did GaV₄S₈ in our tests, though most such metals had no gap in HSE06 either."], "caution": "Some of these results are doubtful; see the notes after them.", "values": {"magnetic_order": "ferromagnetic", "kind_of_order_is_decided_in_this_method": false, "net_moment_μB_per_formula_unit": 0.78, "magnetisation_T": 0.084, "site_moments_μB": {"Ni": 0.63, "Ti": -0.07, "S1": 0.04, "S2": 0.1}, "spin_polarisation_at_fermi_level_percent": -70, "list_of_orders": [{"order": "spins opposed in none of the Ni–Ni pairs at 2.55 Å, all at 7.21 Å and none at 7.51 Å", "energy_meV_per_magnetic_atom": -0.7}, {"order": "parallel spins", "energy_meV_per_magnetic_atom": 0}, {"order": "spins opposed in none of the Ni–Ni pairs at 2.55 Å, none at 7.21 Å and all at 7.51 Å", "energy_meV_per_magnetic_atom": 4.4}, {"order": "spins opposed in none of the Ni–Ni pairs at 2.55 Å, all at 7.21 Å and all at 7.51 Å", "energy_meV_per_magnetic_atom": 6.0}]}, "structure": {"cell": {"a": 7.764, "b": 3.454, "c": 8.391, "beta": 106.67}, "sites": [["Ag", "2e", 0.1193, 0.25, 0.139], ["Ni", "2e", 0.4234, 0.25, 0.8913], ["Ti", "2e", 0.8032, 0.25, 0.3387], ["S", "2e", 0.3881, 0.25, 0.6233], ["S", "2e", 0.7211, 0.25, 0.0338], ["S", "2e", 0.9534, 0.25, 0.6498]], "relaxed_in": "r²SCAN", "starting_structure": "a calculated one from the Alexandria database"}, "ground_state": {"method": "r²SCAN", "program": "dft", "energy_above_hull_meV_per_atom": 84}, "notes_on_the_results": {"notes": ["A second start reached a lower form with another magnetic state, so the kind of order isn't decided.", "By their coarse meshes of k-points, the list's energies can be several meV off.", "The polarisation is averaged over about 0.1 eV, and is negative since it favours the minority spin.", "Started from a learned potential's guess instead, DFT relaxes the crystal into another form, with space group P2_1/m and 20.78 Å³ per atom, which is 25 meV per atom lower, and which the energy above the hull doesn't count. That form is antiferromagnetic, with moments of up to 0.82 μB within atomic spheres.", "The magnetic order is undecided, since the lowest states are too close to rank with confidence. One of them has opposed spins and no net moment, and the values are for another.", "No state is clearly lower than this one, of those found from 11 collinear starts. The list's distances and energies, per Ni, are from rougher runs with fewer k-points, on the structure relaxed from parallel spins. With the full k-points, and relaxed only where that promised a gain, the best other state lies 0.2 meV per Ni lower. That is so slight that parallel spins are shown by convention. The list leaves out further states, from +6.5 up."]}}